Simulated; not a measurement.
{"material": "amorphous Zr₀.₇Si₀.₃O₁.₇₁N₀.₁₉ on 4H-SiC", "family": "amorphous insulators on GaN and silicon carbide", "design": {"channel": "4H-SiC", "host": "Zr", "guest": "Si", "share": 0.3, "nitrogen": 0.1}, "what": "one periodic stack of amorphous Zr₀.₇Si₀.₃O₁.₇₁N₀.₁₉ and 4H-SiC(0001), with two interfaces", "formula": "Zr24C120H24N8O68Si130", "method": "Quenched from the melt with the learned potential PET-MAD, and partly relaxed in r²SCAN with the channel's inner planes held. The barriers use this stack's line-up, HSE06 edges for the channel, and dielectric-dependent PBE0 edges for the vibrating glass. The channel is two mirrored halves, whose backs are capped with hydrogen and face each other across a gap.", "check_against_measurements": {"summary": "Barriers for holes were compared with 18 photoemission values from three groups, mostly of simple oxides on GaN. A change of insulator within one group's values was 0.63 eV off, against 1.03 eV for predicting no change, but among the metal oxides alone it was hardly better than predicting no change. Barriers for electrons failed the same check (1.6 eV off, no better than no change), and oxynitrides, the interface's own dipole and the other properties are unchecked.", "properties": {"barrier for holes": {"bar": "missed, with an error in a change of 0.63 eV, where 0.5 was allowed and predicting no change gives 1.03", "least_change_taken_as_resolved": "0.65 eV"}}, "failed": {"barrier for electrons": "an error in a change of 1.63 eV, against a bar of 0.50 and 1.60 for predicting no change"}}, "known_limit": "Against 12 measured cases on GaN and SiC, ten of this method's conduction edges were within about 0.8 eV, as often high as low. MgO's was about 3 eV too low, and that of an oxide of Al and Ti 1.5 eV too high. So a change in the barrier for electrons between insulators was no better than predicting none.", "caveats": ["By our own rule, a cell is partly crystallised if its cations' strongest Bragg peak is over half a perfect crystal's. Glassy ones have 0.15 to 0.4 of it, and some lie between.", "The hybrid's gaps of these glasses can miss those of real films by about 2 eV either way. Silica's is 9.9 eV against a measured 8.9 (Afanas'ev and Stesmans, 2000), and MgO's barriers on GaN are 2.3 eV for holes and 0.1 for electrons, against a measured 1.2 and 2.8 (Supardan and colleagues, 2019)."], "quench_ps": 13.8, "partly_crystallised": false, "strongest_bragg_peak_of_the_cations": 0.23, "barriers_ev": {"electrons": 0.81, "holes": 1.735}, "r2scan_gap_at_one_k_point_ev": 2.038, "largest_force_left_ev_angstrom": 0.101, "structure_from_learned_potential": {"lattice_angstrom": [[9.228, 5.328, 0.0], [-9.228, 5.328, 0.0], [0.0, 0.0, 45.081]], "sites_fractional": [["Si", 0.0027, 0.5054, 0.6085], ["Si", 0.1697, 0.8388, 0.6079], ["Si", 0.0033, 0.0097, 0.609], ["Si", 0.1707, 0.3406, 0.6068], ["Si", 0.3365, 0.6733, 0.6066], ["Si", 0.3347, 0.1703, 0.608], ["Si", 0.4996, 0.5046, 0.6085], ["Si", 0.6676, 0.8428, 0.6087], ["Si", 0.5026, 0.007, 0.6071], ["Si", 0.6711, 0.3434, 0.611], ["Si", 0.8363, 0.6745, 0.6085], ["Si", 0.8326, 0.1705, 0.6065], ["C", 0.1677, 0.6708, 0.594], ["C", 0.3358, 0.0051, 0.5939], ["C", 0.1695, 0.1721, 0.5939], ["C", 0.3359, 0.5055, 0.5932], ["C", 0.5026, 0.8403, 0.5932], ["C", 0.5017, 0.3385, 0.5949], ["C", 0.6672, 0.6731, 0.5956], ["C", 0.8354, 0.0042, 0.5938], ["C", 0.6682, 0.175, 0.5939], ["C", 0.8366, 0.5071, 0.5949], ["C", 0.0024, 0.8408, 0.5948], ["C", 0.001, 0.3375, 0.5943], ["Si", 0.1664, 0.6672, 0.5521], ["Si", 0.3339, 0.001, 0.552], ["Si", 0.1671, 0.1673, 0.5521], ["Si", 0.334, 0.5006, 0.5517], ["Si", 0.5007, 0.8347, 0.5518], ["Si", 0.5004, 0.3341, 0.5527], ["Si", 0.6665, 0.6678, 0.5527], ["Si", 0.8336, 0.0002, 0.5521], ["Si", 0.6667, 0.1685, 0.5522], ["Si", 0.8337, 0.5009, 0.5527], ["Si", 0.0002, 0.8347, 0.5526], ["Si", 0.9999, 0.3341, 0.5521], ["C", 0.1667, 0.5, 0.5382], ["C", 0.3333, 0.8333, 0.5382], ["C", 0.1667, 1.0, 0.5382], ["C", 0.3333, 0.3333, 0.5382], ["C", 0.5, 0.6667, 0.5382], ["C", 0.5, 0.1667, 0.5382], ["C", 0.6667, 0.5, 0.5382], ["C", 0.8333, 0.8333, 0.5382], ["C", 0.6667, 1.0, 0.5382], ["C", 0.8333, 0.3333, 0.5382], ["C", 0.0, 0.6667, 0.5382], ["C", 0.0, 0.1667, 0.5382], ["Si", 0.1667, 0.5, 0.4962], ["Si", 0.3333, 0.8333, 0.4962], ["Si", 0.1667, 1.0, 0.4962], ["Si", 0.3333, 0.3333, 0.4962], ["Si", 0.5, 0.6667, 0.4962], ["Si", 0.5, 0.1667, 0.4962], ["Si", 0.6667, 0.5, 0.4962], ["Si", 0.8333, 0.8333, 0.4962], ["Si", 0.6667, 1.0, 0.4962], ["Si", 0.8333, 0.3333, 0.4962], ["Si", 0.0, 0.6667, 0.4962], ["Si", 0.0, 0.1667, 0.4962], ["C", 0.1667, 0.6667, 0.4822], ["C", 0.3333, 0.0, 0.4822], ["C", 0.1667, 0.1667, 0.4822], ["C", 0.3333, 0.5, 0.4822], ["C", 0.5, 0.8333, 0.4822], ["C", 0.5, 0.3333, 0.4822], ["C", 0.6667, 0.6667, 0.4822], ["C", 0.8333, 0.0, 0.4822], ["C", 0.6667, 0.1667, 0.4822], ["C", 0.8333, 0.5, 0.4822], ["C", 0.0, 0.8333, 0.4822], ["C", 0.0, 0.3333, 0.4822], ["Si", 0.1667, 0.6667, 0.4403], ["Si", 0.3333, 0.0, 0.4403], ["Si", 0.1667, 0.1667, 0.4403], ["Si", 0.3333, 0.5, 0.4403], ["Si", 0.5, 0.8333, 0.4403], ["Si", 0.5, 0.3333, 0.4403], ["Si", 0.6667, 0.6667, 0.4403], ["Si", 0.8333, 0.0, 0.4403], ["Si", 0.6667, 0.1667, 0.4403], ["Si", 0.8333, 0.5, 0.4403], ["Si", 0.0, 0.8333, 0.4403], ["Si", 0.0, 0.3333, 0.4403], ["C", 1.0, 0.5, 0.4265], ["C", 0.1667, 0.8333, 0.4265], ["C", 0.0, 0.0, 0.4265], ["C", 0.1667, 0.3333, 0.4265], ["C", 0.3333, 0.6667, 0.4265], ["C", 0.3333, 0.1667, 0.4265], ["C", 0.5, 0.5, 0.4265], ["C", 0.6667, 0.8333, 0.4265], ["C", 0.5, 1.0, 0.4265], ["C", 0.6667, 0.3333, 0.4265], ["C", 0.8333, 0.6667, 0.4265], ["C", 0.8333, 0.1667, 0.4265], ["Si", 1.0, 0.5, 0.3845], ["Si", 0.1667, 0.8333, 0.3845], ["Si", 0.0, 0.0, 0.3845], ["Si", 0.1667, 0.3333, 0.3845], ["Si", 0.3333, 0.6667, 0.3845], ["Si", 0.3333, 0.1667, 0.3845], ["Si", 0.5, 0.5, 0.3845], ["Si", 0.6667, 0.8333, 0.3845], ["Si", 0.5, 1.0, 0.3845], ["Si", 0.6667, 0.3333, 0.3845], ["Si", 0.8333, 0.6667, 0.3845], ["Si", 0.8333, 0.1667, 0.3845], ["C", 0.1667, 0.6667, 0.3705], ["C", 0.3333, 0.0, 0.3705], ["C", 0.1667, 0.1667, 0.3705], ["C", 0.3333, 0.5, 0.3705], ["C", 0.5, 0.8333, 0.3705], ["C", 0.5, 0.3333, 0.3705], ["C", 0.6667, 0.6667, 0.3705], ["C", 0.8333, 0.0, 0.3705], ["C", 0.6667, 0.1667, 0.3705], ["C", 0.8333, 0.5, 0.3705], ["C", 0.0, 0.8333, 0.3705], ["C", 0.0, 0.3333, 0.3705], ["H", 0.1667, 0.6667, 0.3468], ["H", 0.3333, 0.0, 0.3468], ["H", 0.1667, 0.1667, 0.3468], ["H", 0.3333, 0.5, 0.3468], ["H", 0.5, 0.8333, 0.3468], ["H", 0.5, 0.3333, 0.3468], ["H", 0.6667, 0.6667, 0.3468], ["H", 0.8333, 0.0, 0.3468], ["H", 0.6667, 0.1667, 0.3468], ["H", 0.8333, 0.5, 0.3468], ["H", 0.0, 0.8333, 0.3468], ["H", 0.0, 0.3333, 0.3468], ["Si", 0.0003, 0.5008, 0.9998], ["Si", 0.1645, 0.8319, 0.9993], ["Si", 0.0027, 0.0054, 0.0008], ["Si", 0.1662, 0.3352, 0.0017], ["Si", 0.338, 0.6708, 0.9979], ["Si", 0.3322, 0.1696, 0.9992], ["Si", 0.4989, 0.5001, 0.0006], ["Si", 0.666, 0.8316, 0.9999], ["Si", 0.5019, 0.9993, 0.0001], ["Si", 0.6661, 0.3336, 0.0005], ["Si", 0.8283, 0.6648, 0.0003], ["Si", 0.8332, 0.1657, 0.0008], ["C", 0.1679, 0.667, 0.0127], ["C", 0.3335, 0.0009, 0.0127], ["C", 0.1673, 0.1682, 0.0149], ["C", 0.3332, 0.5025, 0.0136], ["C", 0.5017, 0.8346, 0.0142], ["C", 0.4996, 0.3329, 0.0137], ["C", 0.6652, 0.6662, 0.0146], ["C", 0.8342, 0.9997, 0.0135], ["C", 0.6665, 0.1668, 0.014], ["C", 0.8333, 0.501, 0.0138], ["C", 0.9979, 0.8342, 0.013], ["C", 0.999, 0.3342, 0.0144], ["Si", 0.1673, 0.6668, 0.0552], ["Si", 0.3334, 0.0001, 0.0553], ["Si", 0.1668, 0.1667, 0.0564], ["Si", 0.3334, 0.501, 0.0557], ["Si", 0.5, 0.8333, 0.0558], ["Si", 0.4998, 0.333, 0.0558], ["Si", 0.6664, 0.6666, 0.0561], ["Si", 0.8335, 0.9998, 0.0559], ["Si", 0.6664, 0.1665, 0.056], ["Si", 0.8333, 0.5003, 0.0558], ["Si", 0.9996, 0.8336, 0.0556], ["Si", 0.9998, 0.3337, 0.0561], ["C", 0.1667, 0.5, 0.0697], ["C", 0.3333, 0.8333, 0.0697], ["C", 0.1667, 1.0, 0.0697], ["C", 0.3333, 0.3333, 0.0697], ["C", 0.5, 0.6667, 0.0697], ["C", 0.5, 0.1667, 0.0697], ["C", 0.6667, 0.5, 0.0697], ["C", 0.8333, 0.8333, 0.0697], ["C", 0.6667, 1.0, 0.0697], ["C", 0.8333, 0.3333, 0.0697], ["C", 0.0, 0.6667, 0.0697], ["C", 0.0, 0.1667, 0.0697], ["Si", 0.1667, 0.5, 0.1117], ["Si", 0.3333, 0.8333, 0.1117], ["Si", 0.1667, 1.0, 0.1117], ["Si", 0.3333, 0.3333, 0.1117], ["Si", 0.5, 0.6667, 0.1117], ["Si", 0.5, 0.1667, 0.1117], ["Si", 0.6667, 0.5, 0.1117], ["Si", 0.8333, 0.8333, 0.1117], ["Si", 0.6667, 1.0, 0.1117], ["Si", 0.8333, 0.3333, 0.1117], ["Si", 0.0, 0.6667, 0.1117], ["Si", 0.0, 0.1667, 0.1117], ["C", 0.1667, 0.6667, 0.1257], ["C", 0.3333, 0.0, 0.1257], ["C", 0.1667, 0.1667, 0.1257], ["C", 0.3333, 0.5, 0.1257], ["C", 0.5, 0.8333, 0.1257], ["C", 0.5, 0.3333, 0.1257], ["C", 0.6667, 0.6667, 0.1257], ["C", 0.8333, 0.0, 0.1257], ["C", 0.6667, 0.1667, 0.1257], ["C", 0.8333, 0.5, 0.1257], ["C", 0.0, 0.8333, 0.1257], ["C", 0.0, 0.3333, 0.1257], ["Si", 0.1667, 0.6667, 0.1676], ["Si", 0.3333, 0.0, 0.1676], ["Si", 0.1667, 0.1667, 0.1676], ["Si", 0.3333, 0.5, 0.1676], ["Si", 0.5, 0.8333, 0.1676], ["Si", 0.5, 0.3333, 0.1676], ["Si", 0.6667, 0.6667, 0.1676], ["Si", 0.8333, 0.0, 0.1676], ["Si", 0.6667, 0.1667, 0.1676], ["Si", 0.8333, 0.5, 0.1676], ["Si", 0.0, 0.8333, 0.1676], ["Si", 0.0, 0.3333, 0.1676], ["C", 1.0, 0.5, 0.1814], ["C", 0.1667, 0.8333, 0.1814], ["C", 0.0, 0.0, 0.1814], ["C", 0.1667, 0.3333, 0.1814], ["C", 0.3333, 0.6667, 0.1814], ["C", 0.3333, 0.1667, 0.1814], ["C", 0.5, 0.5, 0.1814], ["C", 0.6667, 0.8333, 0.1814], ["C", 0.5, 1.0, 0.1814], ["C", 0.6667, 0.3333, 0.1814], ["C", 0.8333, 0.6667, 0.1814], ["C", 0.8333, 0.1667, 0.1814], ["Si", 1.0, 0.5, 0.2234], ["Si", 0.1667, 0.8333, 0.2234], ["Si", 0.0, 0.0, 0.2234], ["Si", 0.1667, 0.3333, 0.2234], ["Si", 0.3333, 0.6667, 0.2234], ["Si", 0.3333, 0.1667, 0.2234], ["Si", 0.5, 0.5, 0.2234], ["Si", 0.6667, 0.8333, 0.2234], ["Si", 0.5, 1.0, 0.2234], ["Si", 0.6667, 0.3333, 0.2234], ["Si", 0.8333, 0.6667, 0.2234], ["Si", 0.8333, 0.1667, 0.2234], ["C", 0.1667, 0.6667, 0.2374], ["C", 0.3333, 0.0, 0.2374], ["C", 0.1667, 0.1667, 0.2374], ["C", 0.3333, 0.5, 0.2374], ["C", 0.5, 0.8333, 0.2374], ["C", 0.5, 0.3333, 0.2374], ["C", 0.6667, 0.6667, 0.2374], ["C", 0.8333, 0.0, 0.2374], ["C", 0.6667, 0.1667, 0.2374], ["C", 0.8333, 0.5, 0.2374], ["C", 0.0, 0.8333, 0.2374], ["C", 0.0, 0.3333, 0.2374], ["H", 0.1667, 0.6667, 0.2611], ["H", 0.3333, 0.0, 0.2611], ["H", 0.1667, 0.1667, 0.2611], ["H", 0.3333, 0.5, 0.2611], ["H", 0.5, 0.8333, 0.2611], ["H", 0.5, 0.3333, 0.2611], ["H", 0.6667, 0.6667, 0.2611], ["H", 0.8333, 0.0, 0.2611], ["H", 0.6667, 0.1667, 0.2611], ["H", 0.8333, 0.5, 0.2611], ["H", 0.0, 0.8333, 0.2611], ["H", 0.0, 0.3333, 0.2611], ["O", 0.6241, 0.49, 0.7067], ["O", 0.3853, 0.891, 0.9088], ["O", 0.7722, 0.5333, 0.7562], ["Zr", 0.8324, 0.6349, 0.6859], ["O", 0.6268, 0.9863, 0.7476], ["O", 0.8371, 0.6854, 0.6448], ["O", 0.52, 0.0111, 0.6439], ["N", 0.1535, 0.8331, 0.9612], ["N", 0.6684, 0.3557, 0.6486], ["O", 0.42, 0.5786, 0.8456], ["Zr", 0.0085, 0.166, 0.7655], ["Zr", 0.3681, 0.5666, 0.6751], ["O", 0.9742, 0.3055, 0.6861], ["O", 0.9383, 0.53, 0.6999], ["Zr", 0.7409, 0.841, 0.8819], ["O", 0.9798, 0.5107, 0.8109], ["Si", 0.0213, 0.469, 0.679], ["Zr", 0.2408, 0.9774, 0.6789], ["O", 0.3326, 0.164, 0.645], ["O", 0.9193, 0.0521, 0.8665], ["O", 0.8947, 0.1127, 0.7258], ["O", 0.5734, 0.2275, 0.8569], ["Si", 0.6675, 0.3598, 0.8805], ["N", 0.0439, 0.6708, 0.8731], ["Zr", 0.0766, 0.1996, 0.6753], ["Zr", 0.3024, 0.2349, 0.731], ["O", 0.6652, 0.8279, 0.964], ["O", 0.3653, 0.7992, 0.8504], ["O", 0.2302, 0.435, 0.8046], ["Zr", 0.5239, 0.8346, 0.9333], ["O", 0.6762, 0.3351, 0.9636], ["O", 0.6833, 0.3178, 0.8018], ["Zr", 0.0041, 0.9, 0.7376], ["O", 0.5015, 0.9952, 0.9631], ["O", 0.506, 0.5005, 0.9648], ["Zr", 0.8319, 0.0699, 0.826], ["O", 0.0156, 0.0858, 0.81], ["O", 0.1965, 0.3478, 0.7471], ["O", 0.332, 0.7499, 0.7522], ["Zr", 0.3234, 0.994, 0.9395], ["O", 0.764, 0.2686, 0.7375], ["Si", 0.1747, 0.1918, 0.9486], ["O", 0.0727, 0.7814, 0.7559], ["Zr", 0.2653, 0.5428, 0.7676], ["O", 0.6738, 0.0455, 0.6928], ["Zr", 0.8294, 0.3228, 0.9418], ["O", 0.3573, 0.0258, 0.7929], ["Zr", 0.8541, 0.4118, 0.7729], ["O", 0.8063, 0.7847, 0.7106], ["O", 0.348, 0.6749, 0.6421], ["Zr", 0.1496, 0.7067, 0.7243], ["O", 0.8308, 0.1673, 0.9644], ["O", 0.0216, 0.0266, 0.9621], ["Si", 0.7456, 0.1216, 0.7248], ["O", 0.8603, 0.7837, 0.8513], ["O", 0.642, 0.8516, 0.8431], ["Zr", 0.238, 0.8552, 0.8732], ["O", 0.7752, 0.5029, 0.8605], ["O", 0.124, 0.068, 0.7032], ["O", 0.8202, 0.6654, 0.9634], ["O", 0.0077, 0.5065, 0.6449], ["O", 0.4882, 0.5018, 0.6456], ["Zr", 0.5028, 0.3345, 0.6707], ["Si", 0.6594, 0.2091, 0.828], ["Zr", 0.6338, 0.5712, 0.9301], ["O", 0.5771, 0.3977, 0.9038], ["O", 0.444, 0.7469, 0.7996], ["O", 0.1866, 0.5675, 0.6926], ["O", 0.3603, 0.689, 0.9624], ["O", 0.815, 0.2418, 0.8444], ["O", 0.1584, 0.3175, 0.9655], ["O", 0.1761, 0.35, 0.643], ["Si", 0.8859, 0.6762, 0.8716], ["O", 0.3106, 0.8842, 0.7054], ["Si", 0.4665, 0.7436, 0.8354], ["O", 0.0131, 0.0362, 0.6452], ["Si", 0.6146, 0.4946, 0.7443], ["N", 0.1622, 0.9614, 0.9072], ["O", 0.2951, 0.3518, 0.6924], ["Zr", 0.1314, 0.1101, 0.8748], ["N", 0.8304, 0.7152, 0.9054], ["O", 0.0753, 0.5149, 0.7555], ["O", 0.9864, 0.4858, 0.9632], ["O", 0.5063, 0.709, 0.7023], ["Si", 0.2682, 0.4229, 0.8393], ["Zr", 0.9813, 0.4689, 0.851], ["O", 0.8142, 0.1509, 0.6429], ["O", 0.0426, 0.7991, 0.6982], ["Zr", 0.6598, 0.8071, 0.7338], ["Zr", 0.9922, 0.8397, 0.9374], ["O", 0.8812, 0.2135, 0.7896], ["O", 0.5684, 0.6159, 0.7543], ["N", 0.2678, 0.2637, 0.8437], ["N", 0.1618, 0.0909, 0.7628], ["O", 0.7012, 0.9633, 0.9087], ["O", 0.5563, 0.6829, 0.9084], ["O", 0.4804, 0.3438, 0.7556], ["O", 0.6657, 0.8714, 0.6453], ["N", 0.3149, 0.1715, 0.9609], ["Zr", 0.2274, 0.1041, 0.8085], ["Zr", 0.4583, 0.9293, 0.7788], ["O", 0.1886, 0.9825, 0.8462], ["O", 0.1812, 0.8494, 0.6435], ["O", 0.7883, 0.3365, 0.8988], ["O", 0.4085, 0.1709, 0.7011], ["O", 0.8517, 0.9164, 0.7623], ["Si", 0.6659, 0.0181, 0.6576], ["O", 0.1558, 0.2118, 0.914], ["O", 0.1399, 0.4267, 0.8588], ["O", 0.6102, 0.0472, 0.8147]]}, "structure_after_r2scan": {"lattice_angstrom": [[9.228, 5.328, 0.0], [-9.228, 5.328, 0.0], [0.0, 0.0, 45.081]], "sites_fractional": [["Si", 0.0014, 0.5009, 0.6085], ["Si", 0.1682, 0.8348, 0.6075], ["Si", 0.0016, 0.006, 0.6081], ["Si", 0.1698, 0.3373, 0.6067], ["Si", 0.3358, 0.6698, 0.6067], ["Si", 0.3327, 0.166, 0.6079], ["Si", 0.4988, 0.5006, 0.6084], ["Si", 0.6664, 0.8388, 0.6083], ["Si", 0.5011, 0.0033, 0.607], ["Si", 0.6706, 0.3409, 0.6107], ["Si", 0.836, 0.6716, 0.6083], ["Si", 0.83, 0.1661, 0.6065], ["C", 0.1667, 0.667, 0.5941], ["C", 0.3346, 0.0017, 0.5938], ["C", 0.1687, 0.1696, 0.5937], ["C", 0.3353, 0.5027, 0.5933], ["C", 0.5011, 0.837, 0.5932], ["C", 0.5004, 0.3349, 0.5949], ["C", 0.6664, 0.6697, 0.5956], ["C", 0.8339, 0.0011, 0.5935], ["C", 0.6666, 0.172, 0.5939], ["C", 0.8365, 0.5044, 0.5948], ["C", 0.0016, 0.8379, 0.5945], ["C", 0.9996, 0.3337, 0.5945], ["Si", 0.1662, 0.6664, 0.5522], ["Si", 0.3339, 0.0004, 0.552], ["Si", 0.1672, 0.1671, 0.552], ["Si", 0.3339, 0.5001, 0.5518], ["Si", 0.5004, 0.834, 0.5518], ["Si", 0.5, 0.3334, 0.5527], ["Si", 0.6663, 0.6672, 0.5527], ["Si", 0.8333, 0.9997, 0.552], ["Si", 0.6663, 0.1681, 0.5522], ["Si", 0.8337, 0.5004, 0.5527], ["Si", 0.0001, 0.8341, 0.5524], ["Si", 0.9996, 0.3333, 0.5522], ["C", 0.1667, 0.5, 0.5382], ["C", 0.3333, 0.8333, 0.5382], ["C", 0.1667, 1.0, 0.5382], ["C", 0.3333, 0.3333, 0.5382], ["C", 0.5, 0.6667, 0.5382], ["C", 0.5, 0.1667, 0.5382], ["C", 0.6667, 0.5, 0.5382], ["C", 0.8333, 0.8333, 0.5382], ["C", 0.6667, 1.0, 0.5382], ["C", 0.8333, 0.3333, 0.5382], ["C", 0.0, 0.6667, 0.5382], ["C", 0.0, 0.1667, 0.5382], ["Si", 0.1667, 0.5, 0.4962], ["Si", 0.3333, 0.8333, 0.4962], ["Si", 0.1667, 1.0, 0.4962], ["Si", 0.3333, 0.3333, 0.4962], ["Si", 0.5, 0.6667, 0.4962], ["Si", 0.5, 0.1667, 0.4962], ["Si", 0.6667, 0.5, 0.4962], ["Si", 0.8333, 0.8333, 0.4962], ["Si", 0.6667, 1.0, 0.4962], ["Si", 0.8333, 0.3333, 0.4962], ["Si", 0.0, 0.6667, 0.4962], ["Si", 0.0, 0.1667, 0.4962], ["C", 0.1667, 0.6667, 0.4822], ["C", 0.3333, 0.0, 0.4822], ["C", 0.1667, 0.1667, 0.4822], ["C", 0.3333, 0.5, 0.4822], ["C", 0.5, 0.8333, 0.4822], ["C", 0.5, 0.3333, 0.4822], ["C", 0.6667, 0.6667, 0.4822], ["C", 0.8333, 0.0, 0.4822], ["C", 0.6667, 0.1667, 0.4822], ["C", 0.8333, 0.5, 0.4822], ["C", 0.0, 0.8333, 0.4822], ["C", 0.0, 0.3333, 0.4822], ["Si", 0.1667, 0.6667, 0.4403], ["Si", 0.3333, 0.0, 0.4403], ["Si", 0.1667, 0.1667, 0.4403], ["Si", 0.3333, 0.5, 0.4403], ["Si", 0.5, 0.8333, 0.4403], ["Si", 0.5, 0.3333, 0.4403], ["Si", 0.6667, 0.6667, 0.4403], ["Si", 0.8333, 0.0, 0.4403], ["Si", 0.6667, 0.1667, 0.4403], ["Si", 0.8333, 0.5, 0.4403], ["Si", 0.0, 0.8333, 0.4403], ["Si", 0.0, 0.3333, 0.4403], ["C", 1.0, 0.5, 0.4265], ["C", 0.1667, 0.8333, 0.4265], ["C", 0.0, 0.0, 0.4265], ["C", 0.1667, 0.3333, 0.4265], ["C", 0.3333, 0.6667, 0.4265], ["C", 0.3333, 0.1667, 0.4265], ["C", 0.5, 0.5, 0.4265], ["C", 0.6667, 0.8333, 0.4265], ["C", 0.5, 1.0, 0.4265], ["C", 0.6667, 0.3333, 0.4265], ["C", 0.8333, 0.6667, 0.4265], ["C", 0.8333, 0.1667, 0.4265], ["Si", 1.0, 0.5, 0.3845], ["Si", 0.1667, 0.8333, 0.3845], ["Si", 0.0, 0.0, 0.3845], ["Si", 0.1667, 0.3333, 0.3845], ["Si", 0.3333, 0.6667, 0.3845], ["Si", 0.3333, 0.1667, 0.3845], ["Si", 0.5, 0.5, 0.3845], ["Si", 0.6667, 0.8333, 0.3845], ["Si", 0.5, 1.0, 0.3845], ["Si", 0.6667, 0.3333, 0.3845], ["Si", 0.8333, 0.6667, 0.3845], ["Si", 0.8333, 0.1667, 0.3845], ["C", 0.1667, 0.6667, 0.3705], ["C", 0.3333, 0.0, 0.3705], ["C", 0.1667, 0.1667, 0.3705], ["C", 0.3333, 0.5, 0.3705], ["C", 0.5, 0.8333, 0.3705], ["C", 0.5, 0.3333, 0.3705], ["C", 0.6667, 0.6667, 0.3705], ["C", 0.8333, 0.0, 0.3705], ["C", 0.6667, 0.1667, 0.3705], ["C", 0.8333, 0.5, 0.3705], ["C", 0.0, 0.8333, 0.3705], ["C", 0.0, 0.3333, 0.3705], ["H", 0.1667, 0.6667, 0.3468], ["H", 0.3333, 0.0, 0.3468], ["H", 0.1667, 0.1667, 0.3468], ["H", 0.3333, 0.5, 0.3468], ["H", 0.5, 0.8333, 0.3468], ["H", 0.5, 0.3333, 0.3468], ["H", 0.6667, 0.6667, 0.3468], ["H", 0.8333, 0.0, 0.3468], ["H", 0.6667, 0.1667, 0.3468], ["H", 0.8333, 0.5, 0.3468], ["H", 0.0, 0.8333, 0.3468], ["H", 0.0, 0.3333, 0.3468], ["Si", 0.9997, 0.4984, 0.9999], ["Si", 0.1629, 0.8278, 0.9994], ["Si", 0.0004, 0.0009, 0.0006], ["Si", 0.1649, 0.3306, 0.001], ["Si", 0.3358, 0.6662, 0.9983], ["Si", 0.3307, 0.165, 0.9988], ["Si", 0.4974, 0.4975, 0.0008], ["Si", 0.6644, 0.8301, 0.0002], ["Si", 0.5002, 0.9957, 0.9996], ["Si", 0.6655, 0.3323, 0.0004], ["Si", 0.8264, 0.6619, 0.0009], ["Si", 0.8321, 0.1635, 0.0008], ["C", 0.1667, 0.664, 0.013], ["C", 0.3324, 0.9977, 0.0127], ["C", 0.1659, 0.1648, 0.0147], ["C", 0.3311, 0.4982, 0.0136], ["C", 0.4997, 0.8318, 0.0143], ["C", 0.4983, 0.3301, 0.0136], ["C", 0.6636, 0.6642, 0.0147], ["C", 0.8331, 0.9978, 0.0136], ["C", 0.6652, 0.1647, 0.0136], ["C", 0.8326, 0.4987, 0.014], ["C", 0.9966, 0.8311, 0.0132], ["C", 0.9988, 0.3317, 0.014], ["Si", 0.167, 0.6661, 0.0553], ["Si", 0.3333, 0.9996, 0.0552], ["Si", 0.1667, 0.1662, 0.0561], ["Si", 0.3329, 0.5001, 0.0556], ["Si", 0.4996, 0.8329, 0.0557], ["Si", 0.4995, 0.3322, 0.0557], ["Si", 0.6659, 0.6662, 0.0561], ["Si", 0.8334, 0.9996, 0.0558], ["Si", 0.666, 0.1661, 0.0557], ["Si", 0.8332, 0.4997, 0.0559], ["Si", 0.9993, 0.8331, 0.0557], ["Si", 0.9999, 0.3333, 0.0559], ["C", 0.1667, 0.5, 0.0697], ["C", 0.3333, 0.8333, 0.0697], ["C", 0.1667, 1.0, 0.0697], ["C", 0.3333, 0.3333, 0.0697], ["C", 0.5, 0.6667, 0.0697], ["C", 0.5, 0.1667, 0.0697], ["C", 0.6667, 0.5, 0.0697], ["C", 0.8333, 0.8333, 0.0697], ["C", 0.6667, 1.0, 0.0697], ["C", 0.8333, 0.3333, 0.0697], ["C", 0.0, 0.6667, 0.0697], ["C", 0.0, 0.1667, 0.0697], ["Si", 0.1667, 0.5, 0.1117], ["Si", 0.3333, 0.8333, 0.1117], ["Si", 0.1667, 1.0, 0.1117], ["Si", 0.3333, 0.3333, 0.1117], ["Si", 0.5, 0.6667, 0.1117], ["Si", 0.5, 0.1667, 0.1117], ["Si", 0.6667, 0.5, 0.1117], ["Si", 0.8333, 0.8333, 0.1117], ["Si", 0.6667, 1.0, 0.1117], ["Si", 0.8333, 0.3333, 0.1117], ["Si", 0.0, 0.6667, 0.1117], ["Si", 0.0, 0.1667, 0.1117], ["C", 0.1667, 0.6667, 0.1257], ["C", 0.3333, 0.0, 0.1257], ["C", 0.1667, 0.1667, 0.1257], ["C", 0.3333, 0.5, 0.1257], ["C", 0.5, 0.8333, 0.1257], ["C", 0.5, 0.3333, 0.1257], ["C", 0.6667, 0.6667, 0.1257], ["C", 0.8333, 0.0, 0.1257], ["C", 0.6667, 0.1667, 0.1257], ["C", 0.8333, 0.5, 0.1257], ["C", 0.0, 0.8333, 0.1257], ["C", 0.0, 0.3333, 0.1257], ["Si", 0.1667, 0.6667, 0.1676], ["Si", 0.3333, 0.0, 0.1676], ["Si", 0.1667, 0.1667, 0.1676], ["Si", 0.3333, 0.5, 0.1676], ["Si", 0.5, 0.8333, 0.1676], ["Si", 0.5, 0.3333, 0.1676], ["Si", 0.6667, 0.6667, 0.1676], ["Si", 0.8333, 0.0, 0.1676], ["Si", 0.6667, 0.1667, 0.1676], ["Si", 0.8333, 0.5, 0.1676], ["Si", 0.0, 0.8333, 0.1676], ["Si", 0.0, 0.3333, 0.1676], ["C", 1.0, 0.5, 0.1814], ["C", 0.1667, 0.8333, 0.1814], ["C", 0.0, 0.0, 0.1814], ["C", 0.1667, 0.3333, 0.1814], ["C", 0.3333, 0.6667, 0.1814], ["C", 0.3333, 0.1667, 0.1814], ["C", 0.5, 0.5, 0.1814], ["C", 0.6667, 0.8333, 0.1814], ["C", 0.5, 1.0, 0.1814], ["C", 0.6667, 0.3333, 0.1814], ["C", 0.8333, 0.6667, 0.1814], ["C", 0.8333, 0.1667, 0.1814], ["Si", 1.0, 0.5, 0.2234], ["Si", 0.1667, 0.8333, 0.2234], ["Si", 0.0, 0.0, 0.2234], ["Si", 0.1667, 0.3333, 0.2234], ["Si", 0.3333, 0.6667, 0.2234], ["Si", 0.3333, 0.1667, 0.2234], ["Si", 0.5, 0.5, 0.2234], ["Si", 0.6667, 0.8333, 0.2234], ["Si", 0.5, 1.0, 0.2234], ["Si", 0.6667, 0.3333, 0.2234], ["Si", 0.8333, 0.6667, 0.2234], ["Si", 0.8333, 0.1667, 0.2234], ["C", 0.1667, 0.6667, 0.2374], ["C", 0.3333, 0.0, 0.2374], ["C", 0.1667, 0.1667, 0.2374], ["C", 0.3333, 0.5, 0.2374], ["C", 0.5, 0.8333, 0.2374], ["C", 0.5, 0.3333, 0.2374], ["C", 0.6667, 0.6667, 0.2374], ["C", 0.8333, 0.0, 0.2374], ["C", 0.6667, 0.1667, 0.2374], ["C", 0.8333, 0.5, 0.2374], ["C", 0.0, 0.8333, 0.2374], ["C", 0.0, 0.3333, 0.2374], ["H", 0.1667, 0.6667, 0.2611], ["H", 0.3333, 0.0, 0.2611], ["H", 0.1667, 0.1667, 0.2611], ["H", 0.3333, 0.5, 0.2611], ["H", 0.5, 0.8333, 0.2611], ["H", 0.5, 0.3333, 0.2611], ["H", 0.6667, 0.6667, 0.2611], ["H", 0.8333, 0.0, 0.2611], ["H", 0.6667, 0.1667, 0.2611], ["H", 0.8333, 0.5, 0.2611], ["H", 0.0, 0.8333, 0.2611], ["H", 0.0, 0.3333, 0.2611], ["O", 0.6263, 0.4681, 0.7072], ["O", 0.3771, 0.8686, 0.9092], ["O", 0.768, 0.5047, 0.7581], ["Zr", 0.8293, 0.6126, 0.6842], ["O", 0.6172, 0.9557, 0.7476], ["O", 0.839, 0.6816, 0.6445], ["O", 0.5161, 0.0049, 0.6442], ["N", 0.1513, 0.824, 0.9613], ["N", 0.6697, 0.356, 0.6485], ["O", 0.4045, 0.5391, 0.8447], ["Zr", 0.0046, 0.144, 0.7663], ["Zr", 0.3645, 0.5532, 0.6742], ["O", 0.9736, 0.2851, 0.6852], ["O", 0.9316, 0.5058, 0.7], ["Zr", 0.7294, 0.8052, 0.882], ["O", 0.9697, 0.4703, 0.8131], ["Si", 0.0161, 0.4482, 0.6786], ["Zr", 0.2416, 0.9589, 0.6793], ["O", 0.329, 0.1563, 0.6449], ["O", 0.9101, 0.0141, 0.8664], ["O", 0.8894, 0.0972, 0.7274], ["O", 0.5674, 0.1916, 0.8586], ["Si", 0.6632, 0.329, 0.8808], ["N", 0.0347, 0.6375, 0.8733], ["Zr", 0.0847, 0.1884, 0.6745], ["Zr", 0.2995, 0.2156, 0.7312], ["O", 0.6634, 0.8289, 0.9643], ["O", 0.3511, 0.7592, 0.8513], ["O", 0.2084, 0.3916, 0.8043], ["Zr", 0.5182, 0.8126, 0.9333], ["O", 0.6783, 0.3384, 0.9631], ["O", 0.6709, 0.2808, 0.8033], ["Zr", 0.9991, 0.8789, 0.7366], ["O", 0.4977, 0.9876, 0.9626], ["O", 0.5021, 0.4942, 0.9649], ["Zr", 0.8204, 0.0312, 0.8259], ["O", 0.0039, 0.0504, 0.8097], ["O", 0.1931, 0.3271, 0.7466], ["O", 0.3198, 0.7205, 0.7523], ["Zr", 0.3204, 0.9805, 0.9388], ["O", 0.748, 0.2403, 0.7389], ["Si", 0.17, 0.1789, 0.9484], ["O", 0.0644, 0.7589, 0.7553], ["Zr", 0.2501, 0.5143, 0.7687], ["O", 0.6703, 0.0297, 0.693], ["Zr", 0.8323, 0.3216, 0.942], ["O", 0.3452, 0.9897, 0.793], ["Zr", 0.8427, 0.3794, 0.7747], ["O", 0.8021, 0.7597, 0.7101], ["O", 0.3477, 0.6687, 0.6424], ["Zr", 0.1408, 0.6823, 0.7242], ["O", 0.8293, 0.1657, 0.9642], ["O", 0.0177, 0.0156, 0.9621], ["Si", 0.7358, 0.0963, 0.7259], ["O", 0.8467, 0.7473, 0.8512], ["O", 0.6272, 0.8101, 0.8431], ["Zr", 0.2279, 0.8231, 0.8734], ["O", 0.764, 0.4708, 0.8602], ["O", 0.1225, 0.0499, 0.7027], ["O", 0.8156, 0.6591, 0.9641], ["O", 0.0036, 0.4948, 0.6451], ["O", 0.4874, 0.4922, 0.6456], ["Zr", 0.4998, 0.3203, 0.6709], ["Si", 0.6494, 0.171, 0.8291], ["Zr", 0.6315, 0.5393, 0.9312], ["O", 0.5734, 0.362, 0.9051], ["O", 0.427, 0.7098, 0.7997], ["O", 0.1809, 0.5468, 0.6924], ["O", 0.3542, 0.6775, 0.9627], ["O", 0.8048, 0.202, 0.8449], ["O", 0.1567, 0.3079, 0.9647], ["O", 0.1796, 0.3463, 0.6432], ["Si", 0.8772, 0.6435, 0.8716], ["O", 0.3051, 0.8594, 0.7057], ["Si", 0.4521, 0.7053, 0.8356], ["O", 0.0103, 0.0301, 0.6443], ["Si", 0.6141, 0.4689, 0.7446], ["N", 0.1554, 0.9375, 0.9067], ["O", 0.2997, 0.3377, 0.6922], ["Zr", 0.1232, 0.0823, 0.8748], ["N", 0.8268, 0.6832, 0.9059], ["O", 0.0609, 0.4858, 0.7564], ["O", 0.9873, 0.4846, 0.9633], ["O", 0.5043, 0.6887, 0.7021], ["Si", 0.2545, 0.3829, 0.8386], ["Zr", 0.9712, 0.4289, 0.8534], ["O", 0.8059, 0.1442, 0.6426], ["O", 0.0396, 0.7779, 0.6975], ["Zr", 0.6552, 0.7789, 0.7338], ["Zr", 0.9879, 0.8226, 0.9376], ["O", 0.8671, 0.177, 0.7902], ["O", 0.5695, 0.5909, 0.7544], ["N", 0.2616, 0.2275, 0.8425], ["N", 0.1573, 0.0682, 0.7623], ["O", 0.6876, 0.9333, 0.9065], ["O", 0.5542, 0.6539, 0.91], ["O", 0.478, 0.3178, 0.7552], ["O", 0.6628, 0.8647, 0.6449], ["N", 0.3105, 0.1589, 0.9604], ["Zr", 0.2148, 0.0668, 0.8084], ["Zr", 0.4483, 0.8965, 0.7789], ["O", 0.1743, 0.9464, 0.8466], ["O", 0.1777, 0.8402, 0.6431], ["O", 0.7951, 0.3163, 0.8977], ["O", 0.4063, 0.152, 0.7008], ["O", 0.847, 0.8932, 0.7616], ["Si", 0.6619, 0.0094, 0.6576], ["O", 0.1475, 0.1882, 0.9136], ["O", 0.1267, 0.3799, 0.8595], ["O", 0.5973, 0.0092, 0.8155]]}, "definitions": "The barrier for holes is the channel's valence edge less the insulator's, and that for electrons is the insulator's conduction edge less the channel's. By our own rule, the glass's valence edge passes over one filled level for every 20 anions, which in oxides usually puts it 0.2 to 0.7 eV under the highest, and with nitrogen can put it further. Its conduction edge passes over up to as many empty levels that are spread over fewer than ten atoms.", "run_times": ["r²SCAN and HSE06 on the channel's crystal (8 atoms): 8 s on 16 vCPUs (Intel Xeon).", "melt, quench and vibrations of the glass with PET-MAD, 6 runs (105 atoms): 953 to 1,936 s each on 4 vCPUs (AMD EPYC, Intel Xeon).", "r²SCAN relaxation of the glass in the DFT code, 6 runs (105 atoms): 197 to 907 s each on 16 vCPUs (AMD EPYC, Intel Xeon).", "levels of the glass in the DFT code, once with HSE06 and twice with dielectric-dependent PBE0, 6 runs (105 atoms): 199 to 550 s each on 16 vCPUs (AMD EPYC, Intel Xeon).", "melt and quench of the insulator on the channel with PET-MAD, 10 runs (278 atoms): 1,479 to 4,851 s each on 16 vCPUs (AMD EPYC).", "r²SCAN relaxation of the stack in the DFT code, 10 runs (374 atoms): 189 to 527 s each on 16 vCPUs (AMD EPYC, Intel Xeon)."]}